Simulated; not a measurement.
{"formula": "PdNpBr6", "space_group": "C2/m", "property": "effective masses", "method": {"name": "r²SCAN+rVV10 without spin–orbit coupling or phonons, as the bare bands' conductivity masses, averaged over each edge's carriers at 300 K", "program": "The DFT code and BoltzTraP2 26.3.1"}, "notes": ["A carrier's mass is the harmonic mean over directions.", "The distance to the next band is the least at one k-point, among the states within 0.1 eV of the edge.", "The moments are held in their order, which a real crystal may have lost at 300 K. Another order, even of nearly the same energy, can halve or double a heavy mass.", "Values are capped at 50 mₑ. A heavier mass is only rough, and the interpolation's noise can make it far too light.", "In reality an actinide's 5f bands are much changed by spin–orbit coupling and by correlation, which are left out, so the figures for any edge that is made of them are only a rough guide.", "The remaining notes are on the crystal's structure and ground state.", "A partly filled 5f shell has several states in r²SCAN, and a calculation can end in one that is up to 0.1 eV per atom above the lowest, with another gap and another ranking of the magnetic orders.", "The ground state's moments on neptunium are the spins alone, without the orbital moments that spin–orbit coupling brings. The real moments on neptunium, and their order, may be quite different, or they may vanish.", "r²SCAN puts the filled 5f levels of neptunium too high and the empty ones too low, so the real gap may be much wider than r²SCAN's, as it was by 1.5 to 2 eV in our tests of three dioxides.", "r²SCAN+rVV10 can choose the wrong magnetic order, or give one to a crystal that really has none."], "caution": "Some of these results are doubtful; see the notes after them.", "structure": {"cell": {"a": 6.981, "b": 11.13, "c": 7.602, "beta": 122.19}, "sites": [["Pd", "2a", 0, 0, 0], ["Np", "2c", 0, 0, 0.5], ["Br", "4i", 0.4527, 0, 0.7295], ["Br", "8j", -0.0114, 0.1648, 0.7753]], "relaxed_in": "r²SCAN+rVV10", "starting_structure": "a calculated one from the Alexandria database"}, "values": {"electron_mass_mₑ": 2.4, "electron_masses_by_direction_mₑ": {"along c": 1.0, "along b": 3.9, "normal to the bc plane": "over 50"}, "electron_density_of_states_mass_mₑ": 6.1, "effective_density_of_conduction_states_at_300_K_per_cm3": 3.7e+20, "distance_to_the_next_conduction_band_of_its_spin_eV": 0.12, "hole_mass_mₑ": 3.2, "hole_masses_by_direction_mₑ": {"at 7° from the normal to the bc plane": 1.4, "at 7° from c": 6.3, "along b": 19}, "hole_density_of_states_mass_mₑ": 7.2, "effective_density_of_valence_states_at_300_K_per_cm3": 4.8e+20, "distance_to_the_next_valence_band_of_its_spin_eV": 0.02}, "ground_state": {"method": "r²SCAN+rVV10", "program": "dft", "energy_above_hull_meV_per_atom": 22, "magnetic_order": "antiferromagnetic"}, "notes_on_the_results": {"notes": ["Electrons: 1.00 mₑ along c, 3.90 along b and 69 normal to the bc plane, with a harmonic mean of 2.37. Their density-of-states mass, with all bands and valleys, is 6.06 mₑ. At the edge's own wavevector, the next band of its spin lies 0.34 eV higher. Among the states within 0.1 eV of the edge, that vertical distance falls to about 0.12 eV.", "The gap of these bands, 1.07 eV, is well under HSE06's, 2.19, so their edges may be other states than the real ones, or have other shapes.", "The magnetic cell is twice as large as the crystal's primitive cell. That folds the bands, so the next band can be the same one, brought from another wavevector."], "on_the_method": {"known_error": "We have no test on magnets or on bands as narrow as its holes', whose masses depend strongly on the functional, and whose real carriers often hop as small polarons."}}, "run_times": {"this_property": ["r²SCAN+rVV10 single point with band energies, 7 runs (16 atoms, 96 k-points, spin-polarised): from 82 s (bands at 39 k-points) to 4.4 min (bands at 320 k-points) on 16 vCPUs (Intel Xeon), summing to 20 min.", "BoltzTraP2, band interpolation and Boltzmann transport (16 atoms, 22 bands, 800 irreducible k-points): 26 s on 4 vCPUs (AMD EPYC).", "Together these used 5.4 vCPU-hours."]}}